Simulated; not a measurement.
{"formula": "CaZrRuO6", "space_group": "P-31c", "property": "plasma frequency and Fermi velocity", "method": {"name": "r²SCAN", "program": "The DFT code and BoltzTraP2 26.3.1", "known_error": "In our tests on 28 metals, its plasma frequencies missed the measured ones by 13% in the median and were mostly too high, most of all in the magnets Fe and FeSn, at 1.7 and 2.6 times the measured."}, "notes": ["BoltzTraP2 interpolated the bands from 294 irreducible k-points. The sums over the Fermi surface are at 300 K, without spin–orbit coupling. The plasma frequency is Drude's, unscreened. All electrons are taken to have one mean free path λ, which isn't calculated. Correlations that make electrons heavier are left out.", "These are the figures of the magnetic order that is given, and can change much with that order.", "The remaining notes are on the crystal's structure and ground state.", "Without a U, r²SCAN can turn an insulating oxide or halide with moments into a metal.", "r²SCAN can give a metal moments that are too large, or that the real one lacks, and can choose the wrong order."], "caution": "The crystal's structure or ground state is in some doubt; see the notes after the results.", "values": {"plasma_frequency_eV": 1.05, "rms_fermi_velocity_1e5_m_per_s": 1.09, "resistivity_times_mean_free_path_1e-16_ohm_m2": 52.0, "lowest_plasma_frequency_eV": 0.8, "highest_plasma_frequency_eV": 1.42, "resistivity_times_mean_free_path_along_best_axis_1e-16_ohm_m2": 29.4, "resistivity_times_mean_free_path_along_worst_axis_1e-16_ohm_m2": 84.6, "spin_polarisation_of_current_percent": 100}, "structure": {"cell": {"a": 5.305, "c": 9.761}, "sites": [["Ca", "2b", 0, 0, 0], ["Zr", "2c", "1/3", "2/3", 0.25], ["Ru", "2d", "2/3", "1/3", 0.25], ["O", "12i", 0.0246, 0.3764, 0.6404]], "relaxed_in": "r²SCAN", "starting_structure": "a calculated one from the Alexandria database"}, "ground_state": {"method": "r²SCAN", "program": "dft", "energy_above_hull_meV_per_atom": 120, "magnetic_order": "ferromagnetic"}, "notes_on_the_results": {"notes": ["The plasma frequency is 0.80 eV in the ab plane and 1.42 along c, with a root mean square of 1.05.", "The resistivity times λ is 84.6 × 10⁻¹⁶ Ω m² in the ab plane and 29.4 along c, with a harmonic mean of 52.0.", "The mean plasma frequency is 1.05 eV for the majority spin and 0.00 eV for the minority spin, which add in squares. In these sums the two spins have 0.47 and 0.00 states per eV and atom. With one relaxation time, the current's spin polarisation is 100%, in favour of the majority spin.", "The remaining notes are on the crystal's structure and ground state.", "The Ru ions lie on a symmetry axis and, by a rough count from the net moment, may have their d level partly filled. Uniform strains that split it led to no clearly lower state, but no run started from a Jahn–Teller distortion that alternates from ion to ion. So r²SCAN could have missed a gap that needs such a distortion, or an order of the orbitals or charges.", "The ground state leaves out spin–orbit coupling, which is strong on Ru, and can change or remove the moments, and with them the order and any gap."]}, "run_times": {"this_property": ["r²SCAN single point with band energies, 5 runs (18 atoms, 600 k-points, spin-polarised): from 23 s (bands at 50 k-points) to 46 s (bands at 320 k-points) on 16 vCPUs (AMD EPYC), summing to 3.0 min.", "BoltzTraP2, band interpolation and Boltzmann transport, 3 runs (18 atoms, 6 bands): from 3 s (50 irreducible k-points) to 4 s (294 irreducible k-points) on 4 vCPUs (AMD EPYC), summing to 10 s.", "Together these used 49 vCPU-minutes."]}}